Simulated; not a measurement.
{"formula": "NaIn2VCl6", "space_group": "Pnnm", "property": "Bader charges", "method": {"name": "r²SCAN+U+rVV10 (U = 1 eV on V), with Bader's analysis of the density", "program": "our DFT code", "known_error": "In our tests on over 100 crystals, our DFT code's and VASP's mean charges of an element differed by 0.01 e in the median, and by about 0.3 e at most, in perchlorates, where our DFT code's match a calculation with all the electrons."}, "notes": ["A Bader charge is not an oxidation state: in a salt it's usually smaller, and in an alloy it also counts how the atoms share the space.", "Our own script averages the atoms' charges, and gives any maximum of the density on a bond between two like atoms of a non-metal or metalloid to those atoms.", "The remaining notes are on the crystal's structure and ground state.", "In our tests on five chlorides and bromides, the gap in r²SCAN with a U was up to 1.5 eV too narrow.", "r²SCAN+U+rVV10 can choose the wrong magnetic order, or give one to a crystal that really has none.", "With a U, an order of the d orbitals can distort a crystal far more than it really does."], "values": {"mean_charges_e": {"Na": 0.88, "In": 0.84, "V": 1.79, "Cl": -0.72}, "mean_basin_volumes_Å3": {"Na": 8.3, "In": 31.3, "V": 9.1, "Cl": 29.1}}, "structure": {"cell": {"a": 7.014, "b": 10.058, "c": 7.226}, "sites": [["Na", "2a", 0, 0, 0], ["In", "4g", 0.4662, 0.2774, 0], ["V", "2c", 0, 0.5, 0], ["Cl", "4g", 0.0068, 0.2642, 0], ["Cl", "8h", 0.2422, 0.5013, 0.2302]], "relaxed_in": "r²SCAN+U+rVV10 (U = 1 eV on V)", "starting_structure": "a calculated one from the Alexandria database"}, "ground_state": {"method": "r²SCAN+U+rVV10", "program": "our DFT code", "energy_above_hull_meV_per_atom": 86, "magnetic_order": "antiferromagnetic"}, "notes_on_the_results": {"notes": ["The remaining notes are on the crystal's structure and ground state.", "The crystal's relaxation began in space group Pmmn with 20 atoms in the primitive cell, and didn't keep that symmetry.", "The spins lie 7.0 Å or more apart and hardly couple, so they would be paramagnetic at all but the lowest temperatures."]}, "run_times": {"this_property": ["Our DFT code, r²SCAN+U+rVV10 single point with Bader charges (40 atoms, 36 k-points, spin-polarised): 7.6 min on 16 vCPUs (Intel Xeon)."]}}